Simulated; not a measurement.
{"molecule": "GaMe3(C2H4)", "what": "The cross section and rate for the ionisation of (ethylene)trimethylgallium by electrons, with its polarisability, in the gas", "formula": "C5H13Ga", "ligands": {"Me": "methyl", "C2H4": "ethylene"}, "about": "Each species is calculated as one molecule in vacuum, in its lowest form found. Molecules are chosen to fill series, and some have never been made.", "series": ["The ions of MMe3(C2H4), in the gas", "The ions of Ga(C2H4)X3, in the gas", "The ions of GaMe3L (L neutral), in the gas"], "method": {"structure": "The lowest form found of the neutral, a singlet, from starts that the learned potential OrbMol-v2 proposed. It was relaxed in ωB97X-D3(BJ), in PySCF.", "cross_section": "The binary-encounter-Bethe (BEB) model of Kim and Rudd (Phys. Rev. A 50, 3954), a formula with no fitted constant, on the binding and kinetic energies of Hartree–Fock orbitals from PySCF 2.15.1. Those are in def2-TZVP. The level with the largest share (100%) of the orbital that ωB97X-D3(BJ)'s ion lacks is moved to ωB97M-V's vertical ionisation energy, as is any that lies above that, and the others keep Hartree–Fock's energies, which are often too deep. The rates depend strongly on those levels, so they're rougher than the peak. It's the total over all the ions that a collision gives, but leaves out excitation followed by autoionisation. Orbitals of like energies are listed together. Atoms beyond Ne have that basis uncontracted, and SBKJC core potentials, after Huo and Kim (Chem. Phys. Lett. 319, 576). Ionisation from those cores is left out.", "on_G₀W₀'s_levels": "The same sum, on ωB97X-D3(BJ)'s orbitals in that basis, with their binding energies from PySCF's G₀W₀ (density-fitted, by analytic continuation), and with no level moved. Each estimates a band of the photoelectron spectrum, without spin–orbit coupling, though beyond about 20 eV a real band often breaks up into satellites. Levels that DFT puts deeper than 40 eV only keep DFT's energies, and are marked so. A level's make-up is Löwdin's, in the free atoms' orbitals.", "dipole_and_polarisability": "ωB97M-V without its VV10 term, in PySCF, with all electrons in x2c-TZVPPall and diffuse functions. The polarisability is the electronic part alone, from the dipole in small static fields."}, "checks_against_measurements": ["On 13 measured peak cross sections of main-group molecules (etchants, CO2 and halides of Si, Ga, Ge and Sn), BEB on Hartree–Fock's levels is off by a mean of 1.54 Å² (20.6%), and it misses the limits that were set beforehand (20% in values, 50% in their differences, and 85% of those with the right sign). Its mean signed error is -9.8%, and its largest is 3.71 Å². Its differences between related molecules are 38% off, and 10 of the 11 that are clearly not zero have the right sign. On those 13, BEB on G₀W₀'s levels is off by 22.7%, and misses the limits too. On 7 more (alcohols, oxides of nitrogen and C2H2), which are too few to judge, the two are off by 12.5% and 20.6%, or 16.1% and 19.5% with a rough value for SiMe4.", "The rates, and the cross sections away from the peak, aren't checked.", "On 240 measured photoelectron bands up to 20 eV, of 50 small closed-shell molecules with no metal (matched in order), G₀W₀ is off by a mean of 0.24 eV (1.6%) and at most 1.0 eV, which passes the limit of 3% that was set beforehand. On 58 measured first bands of closed shells, many with heavy atoms, G₀W₀ is off by a mean of 0.15 eV (1.3%) and at most 0.5 eV, which passes the limit of 3% that was set beforehand. Radicals' aren't checked.", "On 16 measured polarisabilities (of hydrides, halides, three metallocenes and OsO4), ωB97M-V is off by a mean of 0.31 Å³ (3.6%), which passes the limit of 6% that was set beforehand, as do its trends. It had no case like this one, so this counts as unchecked."], "vertical_ionisation_energy_eV": {"ωB97M-V": 9.2, "PBE0-D3(BJ)": 8.96, "r²SCAN-D4": 8.82, "B2GP-PLYP-D3(BJ)": 9.14, "CCSD(T)": 9.28}, "Hartree–Fock_orbitals_[binding_eV,kinetic_eV,electrons]": [[10.0, 34.7, 4, "moved to the ionisation energy"], [10.9, 29.7, 2], [14.0, 26.5, 6], [14.4, 25.3, 6], [14.6, 23.9, 2], [14.7, 26.4, 2], [16.8, 34.4, 2], [18.2, 25.3, 2], [22.3, 34.0, 2], [24.2, 38.1, 4], [24.8, 35.0, 2], [29.1, 43.2, 2], [30.6, 347.0, 10], [121.8, 166.8, 6], [177.7, 88.6, 2], [305.2, 435.9, 10]], "BEB_cross_section_Å²": {"10 eV": 0.243, "12 eV": 0.991, "15 eV": 2.48, "20 eV": 6.47, "30 eV": 12.1, "50 eV": 16.7, "70 eV": 17.6, "100 eV": 17.1, "200 eV": 13.5, "500 eV": 8.06, "1000 eV": 4.95}, "its_peak": {"eV": 73, "Å²": 17.6}, "BEB_rate_coefficient_for_Maxwellian_electrons_m³_per_s": {"kT = 2 eV": {"value": 5e-16, "with_the_methods'_highest_and_lowest_ionisation_energies": [4.8e-16, 6.1e-16]}, "kT = 3 eV": {"value": 3.8e-15, "with_the_methods'_highest_and_lowest_ionisation_energies": [3.7e-15, 4.3e-15]}, "kT = 5 eV": {"value": 2.4e-14, "with_the_methods'_highest_and_lowest_ionisation_energies": [2.3e-14, 2.5e-14]}, "kT = 10 eV": {"value": 1.2e-13, "with_the_methods'_highest_and_lowest_ionisation_energies": [1.2e-13, 1.3e-13]}}, "on_G₀W₀'s_levels": {"G₀W₀_levels_[binding_eV,kinetic_eV,electrons,make-up]": [[9.4, 37.3, 4, "73% C 2p"], [10.8, 32.4, 2, "88% C 2p"], [13.3, 27.6, 8, "57% C 2p, 40% H 1s"], [13.7, 25.5, 8, "59% C 2p, 30% H 1s"], [15.5, 34.9, 2, "70% C 2p, 25% H 1s"], [16.9, 25.8, 2, "66% C 2p, 28% H 1s"], [20.1, 35.6, 2, "36% H 1s, 34% C 2s"], [21.3, 50.8, 4, "47% C 2s, 37% H 1s"], [21.7, 46.0, 2, "48% C 2s, 36% H 1s"], [24.8, 340.1, 10, "96% Ga 3d"], [25.3, 48.2, 2, "63% C 2s, 20% H 1s"], [104.0, 165.6, 6, "100% Ga 3p", "DFT's"], [154.9, 87.9, 2, "99% Ga 3s", "DFT's"], [279.3, 435.5, 10, "99% C 1s", "DFT's"]], "BEB_cross_section_Å²": {"10 eV": 0.158, "12 eV": 0.86, "15 eV": 2.79, "20 eV": 7.12, "30 eV": 13.3, "50 eV": 18.0, "70 eV": 19.0, "100 eV": 18.4, "200 eV": 14.6, "500 eV": 8.72, "1000 eV": 5.37}, "its_peak": {"eV": 72, "Å²": 19.0}, "BEB_rate_coefficient_for_Maxwellian_electrons_m³_per_s": {"kT = 2 eV": 4.9e-16, "kT = 3 eV": 3.9e-15, "kT = 5 eV": 2.6e-14, "kT = 10 eV": 1.3e-13}, "agreement": "Its first level, at 9.41 eV, is 2% above ωB97M-V's vertical ionisation energy without its spin–orbit shift. Its peak is 8% above that on Hartree–Fock's levels, and its rate at kT = 3 eV is 4% above theirs."}, "in_ωB97M-V": {"dipole_moment_D": 1.69, "mean_polarisability_Å³": 14.3}, "atoms_in_ωB97X-D3(BJ)_Å": "Ga 0.000 0.000 0.000; C -1.314 -0.033 -1.484; H -2.244 -0.554 -1.205; H -0.879 -0.584 -2.336; H -1.573 0.974 -1.847; C 1.436 1.364 -0.002; H 2.251 1.041 -0.672; H 1.881 1.509 0.996; H 1.087 2.342 -0.371; C 0.234 -1.651 1.073; H 0.761 -1.472 2.023; H -0.726 -2.145 1.293; H 0.841 -2.369 0.494; C -1.202 0.978 2.229; C -1.798 1.630 1.223; H -1.650 0.087 2.680; H -0.250 1.319 2.646; H -2.756 1.298 0.812; H -1.354 2.528 0.782", "run_times": ["ωB97X-D3(BJ) relaxations of a neutral species, with its vibrations, and its single points in four functionals and with spin–orbit coupling, and its ions at that structure, its Hartree–Fock orbitals and its dipole in small fields, in PySCF (19 atoms): 669 s on 8 vCPUs (AMD EPYC).", "ωB97X-D3(BJ) single points of a neutral and its cation, with the neutral's Hartree–Fock orbitals and G0W0 levels, in PySCF (19 atoms): 112 s on 8 vCPUs (AMD EPYC)."]}